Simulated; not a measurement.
{"formula": "Bi4Te3Se3", "space_group": "Cm", "property": "orbital make-up of the electronic states", "method": {"name": "r²SCAN+rVV10, with Löwdin's projections of the states", "program": "our DFT code", "known_error": "In our tests on 61 crystals, our DFT code and VASP agreed within 0.05 eV on a centre and 1 point on a share nine times in ten, but another choice of orbitals often changes a share by 10 to 60% of itself, and typically moves a centre by 0.1 eV, or by 0.3 for an early metal's d and 0.7 for a metal's p."}, "notes": ["Our DFT code projects the states on free atoms' orbitals, made orthogonal by Löwdin's method, and our own script averages over energy, so counts and shares are approximate.", "A shell's centre is the mean energy of the middle 80% of its filled states, over all its element's atoms, and its marks are the means around their 10% and 90% points. Its count includes its share of the bonds, so a formally empty shell has one too.", "Energies are from the valence-band top, and states are counted down to −17 eV. A shell may have gaps between its marks, so its centre is a mean and needn't be a level. Weight in a distant band can pull a mark far out, and the centre too.", "The shares of the highest filled and the lowest empty state are means over any states that are degenerate with them. Those within 0.3 eV can differ, since a flatter band nearby can outweigh that state.", "The rest of the states lies in shells that aren't named, such as most elements' outer s, or in no orbital, as between the atoms.", "These states are calculated without spin–orbit coupling, which would split Bi 6p, Se 4p and Te 5p, and could mix or swap the make-up of the band edges.", "The remaining notes are on the crystal's structure and ground state.", "The ground state's two gaps alone don't show whether spin–orbit coupling has inverted the bands.", "Without spin–orbit coupling, the gap in r²SCAN+rVV10 of a compound of Pb, Bi or Po can be far wider than the real one, as it is in PbTe and Bi₂Te₃.", "With spin–orbit coupling a gap in r²SCAN+rVV10 is usually too narrow, unless the bands are inverted, so it needn't be nearer the real one than the gap without."], "structure": {"cell": {"a": 20.549, "b": 4.264, "c": 7.378, "beta": 96.98}, "sites": [["Bi", "2a", 0, 0, 0], ["Bi", "2a", 0.1828, 0, 0.3901], ["Bi", "2a", 0.4979, 0, 0.4997], ["Bi", "2a", 0.6821, 0, 0.8997], ["Te", "2a", 0.4124, 0, 0.8071], ["Te", "2a", 0.7687, 0, 0.5904], ["Te", "2a", 0.9117, 0, 0.3011], ["Se", "2a", 0.092, 0, 0.6976], ["Se", "2a", 0.2568, 0, 0.0873], ["Se", "2a", 0.5904, 0, 0.1982]], "relaxed_in": "r²SCAN+rVV10", "starting_structure": "a calculated one from the Alexandria database"}, "values": {"filled_shells": {"Bi 6s": {"electrons_per_atom": 2.0, "centre_eV": -10.69, "lower_mark_eV": -13.3, "upper_mark_eV": -4.5}, "Bi 6p": {"electrons_per_atom": 2.5, "centre_eV": null, "lower_mark_eV": null, "upper_mark_eV": -1.7}, "Te 5s": {"electrons_per_atom": 1.9, "centre_eV": -10.73, "lower_mark_eV": -12.4, "upper_mark_eV": -7.5}, "Te 5p": {"electrons_per_atom": 4.3, "centre_eV": -2.26, "lower_mark_eV": -4.9, "upper_mark_eV": -0.8}, "Se 4p": {"electrons_per_atom": 4.6, "centre_eV": -2.56, "lower_mark_eV": -5.2, "upper_mark_eV": -0.9}}, "shares_within_0.3_eV_of_the_valence_band_top_percent": {"Te 5p": 51, "Se 4p": 24, "Bi 6p": 10, "Bi 6s": 10, "Te 5s": 2, "the rest": 3}, "shares_within_0.3_eV_of_the_conduction_band_bottom_percent": {"Bi 6p": 60, "Te 5p": 14, "Se 4p": 6, "Te 5s": 4, "Bi 6s": 3, "the rest": 13}, "shares_of_the_highest_filled_state_percent": {"Te 5p": 58, "Se 4p": 21, "Bi 6s": 12, "Bi 6p": 4, "Te 5s": 1, "the rest": 3}, "shares_of_the_lowest_empty_state_percent": {"Bi 6p": 67, "Te 5p": 8, "Te 5s": 6, "Bi 6s": 2, "Se 4p": 1, "the rest": 15}}, "ground_state": {"method": "r²SCAN+rVV10", "program": "our DFT code", "energy_above_hull_meV_per_atom": 1, "magnetic_order": "none"}, "notes_on_the_results": {"notes": ["Part of Bi 6p lies far down, among the s bands, which pull its lower mark down to −9.9 eV, and can pull its centre too, which comes out at −3.77 eV, so neither is given as a value."]}, "run_times": {"this_property": ["Our DFT code, r²SCAN+rVV10 single point with density of states (10 atoms, 196 k-points, 1,352-point k-mesh for the density of states): 2.1 min on 16 vCPUs (AMD EPYC)."]}}